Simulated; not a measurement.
{"formula": "Ba6SrZr(BO3)6", "space_group": "R-3", "property": "band gap under pressure", "method": {"name": "r²SCAN, from cells of slightly less and more volume with the shape and atoms relaxed, at 0 K", "program": "dft", "known_error": "In our tests of r²SCAN on nine mostly stiff crystals without moments, the gap's dE/d ln V was on average 1.0 eV from the measured one and its dE/dP 7 meV per GPa, though a soft crystal's error per GPa can be many times that."}, "notes": ["The remaining notes are on the crystal's structure and ground state.", "The gap in r²SCAN is typically 20 to 30% too narrow, by our tests."], "values": {"gap_slope_with_pressure_meV_per_GPa": 35.0, "gap_slope_with_log_volume_eV": -2.38, "least_direct_gap_slope_with_log_volume_eV": -1.66, "hydrostatic_bulk_modulus_GPa": 68.0}, "structure": {"cell": {"a": 12.982, "c": 9.627}, "sites": [["Ba", "18f", 0.0371, 0.4678, 0.3092], ["Sr", "3a", 0, 0, 0], ["Zr", "3b", 0, 0, 0.5], ["B", "18f", 0.0596, 0.1925, 0.2433], ["O", "18f", 0.0092, 0.2575, 0.1995], ["O", "18f", 0.0377, 0.8692, 0.1605], ["O", "18f", 0.0423, 0.1517, 0.3822]], "relaxed_in": "r²SCAN", "starting_structure": "a calculated one from the Materials Cloud three-dimensional crystals database, as copied in the data set Massive Atomic Diversity"}, "ground_state": {"method": "r²SCAN", "program": "dft", "energy_above_hull_meV_per_atom": 0, "band_gap_eV": 4.69, "magnetic_order": "none"}, "notes_on_the_results": {"notes": ["With 2% less and more volume (steps of 0.02 in ln V), and the shape and atoms relaxed, the pressure changes by +1.45 and −1.27 GPa, which is a bulk modulus of 68.0 GPa. Each 1% of volume changes a by 0.42% and c by 0.16%.", "The r²SCAN gap changes by +44 meV when squeezed and by −51 meV when stretched, so dE/d ln V is −2.38 eV and dE/dP is 35.0 meV per GPa.", "The least direct gap changes by +30 meV when squeezed and by −36 meV when stretched, so its dE/d ln V is −1.66 eV and its dE/dP is 24.4 meV per GPa."]}, "run_times": {"this_property": ["r²SCAN relaxation in a fixed cell, 5 runs (32 atoms, 100 k-points): from 18 s (3 steps) to 32 s (6 steps) on 16 vCPUs (AMD EPYC), summing to 2.0 min.", "r²SCAN single point with band energies, 3 runs (32 atoms, 3×3×3 k-mesh): from 9 s to 13 s (both of those: bands at 30 k-points) on 16 vCPUs (AMD EPYC), summing to 32 s.", "Together these used 41 vCPU-minutes."]}}